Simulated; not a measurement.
{"material": "amorphous SiO₂/largely crystalline HfO₂ with an oxide layer of 75% Pb and 25% Sm", "family": "dipole layers between amorphous silica and largely crystalline hafnia", "design": {"dopant": "Pb", "codopant": "Sm", "share": 25}, "added_cations_1e14_per_cm2": {"Pb": 5.44, "Sm": 1.81}, "method": "Learned potentials made this structure. NEP89 quenched the two films, and PET-MAD relaxed them, and then, with every mass set to 25 u, melted the middle of the stack at 5000 K, held it at 3200 K for 4.5 ps, cooled it to 1400 K in 9 ps and then to 100 K, and relaxed it. r²SCAN in our DFT code at 500 eV (PAW, Γ point, dipole correction) then relaxed it for up to 12 steps, towards 0.12 eV/Å. Atoms tagged 0 stayed where the potentials put them, and those tagged 2 moved as one body. The undoped stacks' and crystalline oxides' values were calculated beforehand in our DFT code, with the same PAW files. A threshold shift is the vacuum step of a blank, which is the same stack with a layer of HfO₂, less this stack's. The learned potential is poor for open 4f shells, so it melted Y in place of Sm, and only the DFT relaxation tells the two apart. There Sm is trivalent, with its 4f electrons held in the core, so their levels are left out of the gap.", "check_against_measurements": "This method missed its check: for six elements, differences between mean shifts were 0.32 V off, where 0.25 was allowed and predicting no change gives 0.44. That supports a large change's direction, and not its size. The other quantities are unchecked. No measured shift was compared for Pb. No measured shift was compared for Sm.", "limits": "There is no silicon channel, gate metal or fixed charge, and the layer was put at the interface by hand. The potentials have no explicit long-range electrostatics. PET-MAD's energies favour large dipoles more than r²SCAN's do, so it probably exaggerates differences between layers. The slab's free faces can set its gap. The melt's height is fixed by an assumed volume for each oxide, which the added thickness mostly repeats.", "note": "This is one small glass. Its step scatters from glass to glass by 0.6 to 1.2 V, depending on the layer, so only the mean of many is a prediction. A state's shares are as our DFT code divides it among the atoms, and another division would give other shares.", "caution": "Some of these results are doubtful; see the notes after them.", "zero_of_the_shifts": "The blank only adds HfO₂ to HfO₂, which should shift nothing, yet its vacuum step lies 0.26 ± 0.05 V from that of the stack with no layer, for an unknown cause. So the zero of these shifts is unsure by about that much, and those from the blank were mostly more negative than the measured ones.", "threshold_shift_of_all_cells_V": {"mean": -0.701, "standard_error": 0.072, "cells": 126, "mean_from_the_stack_with_no_layer": -0.436}, "r2SCAN": {"vacuum_step_hafnia_less_silica_eV": -0.238, "slab_gap_eV": 3.487, "highest_filled_state_shares": {"O": 0.96, "Si": 0.0, "Hf": 0.04, "Pb": 0.0, "Sm": 0.0}, "lowest_empty_state_shares": {"O": 0.42, "Si": 0.0, "Hf": 0.07, "Pb": 0.51, "Sm": 0.0}, "threshold_shift_V": -0.992, "largest_force_left_eV_per_angstrom": 0.08, "dopants": {"Pb": {"effective_coordination_number": 3.04, "oxygen_bond_angstrom": 2.298, "share_of_its_oxygens_on_Si": 0.33, "share_of_its_oxygens_on_Hf": 0.73}, "Sm": {"effective_coordination_number": 6.04, "oxygen_bond_angstrom": 2.376, "share_of_its_oxygens_on_Si": 0.36, "share_of_its_oxygens_on_Hf": 0.79}}, "Si_O_Si_bridges": 44, "oxygens_on_one_Si": 8, "O_O_bonds": 0}, "structure_from_the_learned_potentials": {"cell_angstrom": [10.5, 10.5, 30.0], "elements": "O Si O O Si Si O O O O O Si O Si O Si O O Si O O O O Si Si O Si O Si O Si O O O Si Si O O Si O O O Si O Si O Si Si Si O O O Si Si O O O Si O O O O O O O Si O O O O O O O O O Hf Hf O O O O O O O O Hf O O O O O O O Hf O O O O O O Hf Hf O O O O Hf O Hf Hf O O O Hf Hf O O O O Hf O O O Hf O Hf O O O Hf Hf Hf O Hf O Hf O Hf Hf Hf Hf O O Hf Pb O Pb Pb O O O Pb Pb O Pb O O O O Sm Sm", "tags": "10000011001001100010110110111100101010111001000100110000111000100000101021221112222212211222121221111221111112211112122111212222222222111122111111111111111111111", "positions_angstrom": [[8.343, 9.514, 9.798], [5.124, 1.172, 6.394], [5.323, 3.706, 8.732], [8.865, 1.651, 6.096], [7.66, 2.62, 6.615], [10.136, 1.412, 7.067], [9.924, 3.31, 12.647], [3.962, 0.37, 10.571], [8.237, 4.099, 6.363], [4.528, 6.225, 8.738], [0.214, 8.52, 12.416], [8.641, 9.618, 8.223], [7.549, 8.554, 5.372], [6.121, 2.499, 16.122], [9.761, 2.311, 15.729], [0.167, 6.698, 8.758], [8.772, 8.165, 7.521], [3.753, 8.69, 9.198], [2.93, 10.046, 9.618], [9.89, 0.076, 7.945], [9.858, 4.356, 10.271], [5.205, 1.307, 12.828], [0.75, 8.021, 7.961], [9.71, 7.455, 11.708], [1.041, 9.925, 12.116], [2.434, 0.303, 8.257], [7.229, 8.781, 10.714], [8.159, 7.976, 11.782], [2.355, 3.62, 11.197], [3.381, 4.315, 10.153], [5.025, 7.752, 8.782], [9.002, 6.321, 5.553], [6.142, 1.747, 10.442], [10.246, 2.674, 8.095], [9.449, 1.816, 12.135], [6.013, 2.256, 8.928], [10.47, 0.606, 12.442], [3.163, 4.462, 7.334], [10.331, 2.886, 9.699], [1.436, 4.848, 11.805], [6.282, 9.823, 11.506], [3.552, 1.296, 6.013], [1.809, 5.321, 7.032], [2.197, 10.182, 13.209], [9.44, 5.14, 6.581], [1.423, 5.681, 8.585], [2.34, 0.419, 6.647], [10.342, 4.649, 11.817], [8.935, 7.883, 5.913], [7.305, 10.165, 7.499], [1.628, 9.811, 10.591], [8.048, 1.548, 12.88], [4.047, 4.688, 8.726], [1.264, 8.144, 6.412], [5.156, 1.198, 8.031], [0.493, 4.634, 6.312], [6.248, 7.838, 9.853], [5.332, 0.65, 11.371], [9.349, 1.861, 10.501], [9.471, 5.82, 8.059], [0.996, 1.225, 6.242], [10.416, 8.448, 5.508], [9.676, 5.996, 12.433], [2.024, 6.709, 6.166], [6.22, 2.295, 5.903], [6.49, 9.203, 6.451], [7.465, 2.416, 8.219], [5.609, 8.139, 7.306], [10.231, 7.214, 10.203], [2.268, 9.375, 6.125], [1.35, 2.683, 10.261], [5.518, 10.246, 5.716], [4.409, 5.018, 24.578], [8.267, 9.248, 19.361], [6.894, 10.267, 22.811], [8.369, 3.268, 24.197], [1.552, 6.85, 20.377], [3.174, 5.531, 20.392], [0.501, 10.297, 18.68], [1.644, 3.264, 22.812], [4.411, 8.516, 24.575], [6.891, 3.269, 22.815], [9.616, 3.276, 22.61], [4.412, 1.517, 24.575], [8.846, 1.333, 18.031], [5.779, 5.018, 23.105], [4.369, 10.27, 22.618], [6.143, 3.378, 14.803], [0.317, 1.448, 20.969], [1.644, 6.764, 22.814], [1.969, 1.512, 24.625], [9.664, 1.52, 24.564], [8.129, 0.959, 20.632], [0.53, 5.015, 23.097], [0.496, 2.724, 18.091], [7.223, 8.519, 24.626], [1.968, 5.012, 24.627], [2.266, 2.964, 19.794], [8.814, 3.778, 19.445], [5.587, 1.569, 20.987], [7.904, 10.129, 17.563], [0.533, 8.514, 23.095], [4.365, 6.77, 22.619], [5.64, 4.939, 20.956], [9.45, 5.315, 17.28], [7.01, 3.247, 17.278], [2.843, 2.712, 17.728], [4.182, 10.22, 15.063], [9.123, 3.307, 17.243], [0.534, 1.514, 23.094], [7.224, 1.517, 24.625], [5.856, 8.482, 20.991], [1.966, 1.729, 16.061], [9.832, 10.256, 20.376], [3.934, 3.671, 20.613], [1.969, 8.516, 24.625], [6.035, 6.617, 18.794], [6.893, 6.767, 22.816], [1.646, 10.265, 22.809], [4.825, 10.372, 16.935], [1.426, 9.514, 16.401], [2.562, 4.529, 17.166], [9.662, 5.02, 24.571], [0.233, 3.21, 20.095], [9.664, 8.516, 24.566], [8.37, 6.766, 24.199], [4.364, 3.273, 22.62], [9.616, 6.769, 22.61], [7.222, 5.017, 24.628], [3.114, 3.264, 24.204], [8.37, 10.266, 24.195], [5.781, 1.517, 23.104], [9.62, 10.268, 22.61], [3.116, 10.264, 24.201], [3.177, 8.054, 19.913], [0.245, 0.808, 16.747], [0.438, 8.527, 20.934], [4.838, 6.823, 20.377], [3.116, 6.764, 24.204], [5.782, 8.518, 23.103], [6.526, 10.322, 20.494], [0.528, 5.096, 20.845], [4.694, 3.177, 18.899], [2.205, 9.148, 18.275], [8.542, 6.186, 19.264], [3.848, 8.479, 17.178], [6.495, 3.271, 12.694], [5.47, 6.914, 16.723], [6.445, 8.962, 16.721], [3.29, 0.366, 18.196], [9.223, 10.026, 16.05], [1.016, 5.961, 16.557], [2.691, 8.597, 14.828], [6.705, 0.94, 16.011], [7.642, 10.211, 14.272], [1.088, 7.21, 18.494], [4.553, 2.096, 16.458], [6.187, 0.424, 18.59], [2.965, 2.823, 12.425], [3.237, 1.511, 14.164], [6.869, 2.676, 19.513]]}, "structure_after_r2SCAN": {"cell_angstrom": [10.5, 10.5, 30.0], "elements": "O Si O O Si Si O O O O O Si O Si O Si O O Si O O O O Si Si O Si O Si O Si O O O Si Si O O Si O O O Si O Si O Si Si Si O O O Si Si O O O Si O O O O O O O Si O O O O O O O O O Hf Hf O O O O O O O O Hf O O O O O O O Hf O O O O O O Hf Hf O O O O Hf O Hf Hf O O O Hf Hf O O O O Hf O O O Hf O Hf O O O Hf Hf Hf O Hf O Hf O Hf Hf Hf Hf O O Hf Pb O Pb Pb O O O Pb Pb O Pb O O O O Sm Sm", "tags": "10000011001001100010110110111100101010111001000100110000111000100000101021221112222212211222121221111221111112211112122111212222222222111122111111111111111111111", "positions_angstrom": [[8.361, 9.489, 9.797], [5.124, 1.172, 6.394], [5.323, 3.706, 8.732], [8.865, 1.651, 6.096], [7.66, 2.62, 6.615], [10.136, 1.412, 7.067], [9.922, 3.284, 12.656], [3.958, 0.367, 10.55], [8.237, 4.099, 6.363], [4.528, 6.225, 8.738], [0.157, 8.514, 12.39], [8.641, 9.618, 8.223], [7.549, 8.554, 5.372], [6.137, 2.09, 16.094], [9.817, 1.774, 15.629], [0.167, 6.698, 8.758], [8.772, 8.165, 7.521], [3.753, 8.69, 9.198], [2.922, 10.037, 9.616], [9.89, 0.076, 7.945], [9.893, 4.341, 10.278], [5.265, 1.205, 12.793], [0.75, 8.021, 7.961], [9.695, 7.415, 11.7], [1.043, 9.881, 12.092], [2.434, 0.303, 8.257], [7.239, 8.73, 10.683], [8.131, 7.888, 11.748], [2.388, 3.578, 11.194], [3.367, 4.326, 10.14], [5.025, 7.752, 8.782], [9.002, 6.321, 5.553], [6.158, 1.721, 10.426], [10.246, 2.674, 8.095], [9.469, 1.782, 12.14], [6.013, 2.256, 8.928], [10.54, 0.611, 12.422], [3.163, 4.462, 7.334], [10.352, 2.867, 9.706], [1.462, 4.787, 11.838], [6.269, 9.764, 11.433], [3.552, 1.296, 6.013], [1.809, 5.321, 7.032], [2.222, 10.019, 13.164], [9.44, 5.14, 6.581], [1.423, 5.681, 8.585], [2.34, 0.419, 6.647], [10.365, 4.613, 11.83], [8.935, 7.883, 5.913], [7.305, 10.165, 7.499], [1.615, 9.776, 10.559], [8.076, 1.471, 12.866], [4.047, 4.688, 8.726], [1.264, 8.144, 6.412], [5.156, 1.198, 8.031], [0.493, 4.634, 6.312], [6.273, 7.789, 9.812], [5.35, 0.603, 11.328], [9.369, 1.846, 10.503], [9.471, 5.82, 8.059], [0.996, 1.225, 6.242], [10.416, 8.448, 5.508], [9.711, 5.969, 12.439], [2.024, 6.709, 6.166], [6.22, 2.295, 5.903], [6.49, 9.203, 6.451], [7.465, 2.416, 8.219], [5.609, 8.139, 7.306], [10.223, 7.195, 10.197], [2.268, 9.375, 6.125], [1.375, 2.663, 10.242], [5.518, 10.246, 5.716], [4.472, 4.469, 24.482], [8.338, 8.716, 19.247], [6.956, 9.718, 22.715], [8.431, 2.719, 24.102], [1.656, 6.315, 20.288], [3.264, 4.996, 20.305], [0.561, 9.758, 18.59], [1.706, 2.715, 22.716], [4.474, 7.967, 24.479], [6.953, 2.72, 22.719], [9.679, 2.727, 22.514], [4.474, 0.968, 24.479], [8.868, 0.849, 17.97], [5.841, 4.469, 23.009], [4.432, 9.72, 22.522], [5.975, 3.019, 14.812], [0.376, 0.894, 20.871], [1.706, 6.215, 22.718], [2.032, 0.963, 24.529], [9.726, 0.97, 24.468], [8.175, 0.404, 20.553], [0.593, 4.466, 23.001], [0.553, 2.175, 18.032], [7.286, 7.97, 24.53], [2.031, 4.463, 24.531], [2.316, 2.459, 19.746], [8.955, 3.344, 19.336], [5.608, 1.014, 20.905], [7.948, 9.636, 17.488], [0.596, 7.964, 22.999], [4.428, 6.221, 22.524], [5.737, 4.374, 20.842], [9.621, 4.79, 17.117], [7.1, 2.831, 17.184], [2.882, 2.202, 17.708], [4.248, 9.856, 14.94], [9.222, 2.796, 17.142], [0.596, 0.965, 22.998], [7.287, 0.968, 24.529], [5.927, 7.931, 20.892], [2.014, 1.238, 16.046], [9.897, 9.704, 20.292], [4.002, 3.134, 20.538], [2.032, 7.966, 24.53], [6.067, 6.126, 18.642], [6.955, 6.218, 22.72], [1.709, 9.716, 22.713], [4.879, 9.898, 16.821], [1.489, 9.018, 16.301], [2.619, 3.998, 17.072], [9.725, 4.471, 24.475], [0.305, 2.678, 20.038], [9.726, 7.967, 24.47], [8.432, 6.217, 24.103], [4.426, 2.724, 22.524], [9.679, 6.219, 22.514], [7.284, 4.468, 24.532], [3.177, 2.714, 24.108], [8.433, 9.717, 24.1], [5.844, 0.968, 23.008], [9.682, 9.719, 22.514], [3.179, 9.714, 24.105], [3.275, 7.505, 19.767], [0.322, 0.278, 16.695], [0.523, 7.99, 20.836], [4.934, 6.277, 20.253], [3.178, 6.214, 24.108], [5.844, 7.969, 23.007], [6.551, 9.79, 20.401], [0.613, 4.575, 20.746], [4.728, 2.648, 18.819], [2.284, 8.627, 18.172], [8.776, 5.704, 19.099], [3.898, 8.002, 17.008], [6.502, 3.162, 12.748], [5.538, 6.46, 16.573], [6.506, 8.521, 16.55], [3.341, -0.157, 18.119], [9.279, 9.545, 15.976], [1.16, 5.49, 16.42], [2.753, 8.268, 14.63], [6.755, 0.555, 15.926], [7.812, 9.997, 14.207], [1.144, 6.667, 18.408], [4.596, 1.621, 16.456], [6.227, -0.112, 18.495], [3.044, 2.765, 12.375], [3.333, 1.333, 14.174], [6.968, 2.226, 19.492]]}, "notes_on_the_results": {"known_limit": "Where our DFT code holds a lanthanide's 4f shell in the core, it uses pslibrary's PAW files with an added f projector. That projector was set by agreement with VASP, so a repeat in VASP isn't wholly independent. "}, "run_times": ["melt and quench of 2 cells with the learned potential PET-MAD, 64 runs (161 atoms): 2,015 to 6,331 s each on 4 vCPUs (AMD EPYC, Intel Xeon).", "r²SCAN relaxation in our DFT code, 127 runs (161 atoms): 126 to 974 s each on 16 vCPUs (AMD EPYC, Intel Xeon).", "HSE06 single point in our DFT code, 4 runs (161 atoms): 677 to 1,255 s each on 16 vCPUs (AMD EPYC, Intel Xeon)."]}